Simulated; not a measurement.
{"formula": "HfMn3Rh4", "space_group": "Im-3m", "property": "Bader charges", "method": {"name": "r²SCAN, with Bader's analysis of the density", "program": "our DFT code", "known_error": "In our tests on over 100 crystals, our DFT code's and VASP's mean charges of an element differed by 0.01 e in the median, and by about 0.3 e at most, in perchlorates, where our DFT code's match a calculation with all the electrons."}, "notes": ["A Bader charge is not an oxidation state: in a salt it's usually smaller, and in an alloy it also counts how the atoms share the space.", "Our own script averages the atoms' charges, and gives any maximum of the density on a bond between two like atoms of a non-metal or metalloid to those atoms.", "Electrons between the atoms, as in an electride, count as an atom's unless the density has a maximum there.", "The values leave out spin–orbit coupling.", "The remaining notes are on the crystal's structure and ground state.", "r²SCAN can give a metal moments that are too large, or that the real one lacks, and can choose the wrong order.", "r²SCAN's large moments on Mn made several metals' volumes over 5% too large in our tests."], "caution": "The crystal's structure or ground state is in some doubt; see the notes after the results.", "structure": {"cell": {"a": 6.187}, "sites": [["Hf", "2a", 0, 0, 0], ["Mn", "6b", 0, 0.5, 0.5], ["Rh", "8c", 0.25, 0.25, 0.25]], "relaxed_in": "r²SCAN", "starting_structure": "a calculated one from the Alexandria database"}, "values": {"mean_charges_e": {"Hf": 1.7, "Mn": 0.78, "Rh": -1.01}, "mean_basin_volumes_Å3": {"Hf": 12.0, "Mn": 10.9, "Rh": 18.4}}, "ground_state": {"method": "r²SCAN", "program": "our DFT code", "energy_above_hull_meV_per_atom": 9, "magnetic_order": "ferromagnetic"}, "notes_on_the_results": {"notes": ["The remaining notes are on the crystal's structure and ground state.", "The crystal lies 9 meV per atom above another structure of this formula, one from our own calculations in space group Cmmm."]}, "run_times": {"this_property": ["Our DFT code, r²SCAN single point with Bader charges (8 atoms, 9×9×9 k-mesh, spin-polarised): 35 s on 4 vCPUs (AMD EPYC)."]}}